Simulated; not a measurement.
{"formula": "La4Zn", "space_group": "I4/mmm", "property": "electric field gradients and quadrupole couplings", "method": {"name": "r²SCAN", "program": "dft", "known_error": "These runs use the DFT code's usual PAW data, as the ground state did."}, "notes": ["The gradients are for atoms at rest. Vzz is the tensor's principal value of largest size. A coupling is the size of eQVzz/h, for the isotope's tabulated quadrupole moment Q (Stone, IAEA, INDC(NDS)-0833, 2021). A site's number counts its element's sites in the structure's order.", "The gradients are those of the magnetic state, whose order, uneven filling of the orbitals or slight distortion can give a site a gradient or an asymmetry that the structure's symmetry forbids. Where it makes a site's atoms differ, the largest is given. An NQR line leaves out the hyperfine field of that order, which would split it.", "The remaining notes are on the crystal's structure and ground state.", "r²SCAN can give a metal moments that are too large, or that the real one lacks, and can choose the wrong order."], "caution": "Some of these results are doubtful; see the notes after them.", "structure": {"cell": {"a": 3.829, "c": 23.003}, "sites": [["La", "4e", 0, 0, 0.1936], ["La", "4e", 0, 0, 0.4231], ["Zn", "2a", 0, 0, 0]], "relaxed_in": "r²SCAN", "starting_structure": "a calculated one from the Alexandria database"}, "values": {"sites": {"La1": {"Vzz_1e21_V_per_m2": 1.93, "asymmetry": 0.0, "Vzz_axis": "along c", "isotope": "139La", "quadrupole_coupling_size_MHz": 9.6, "highest_NQR_line_MHz": 2.06}, "La2": {"Vzz_1e21_V_per_m2": 6.05, "asymmetry": 0.0, "Vzz_axis": "along c (towards a neighbouring La)", "isotope": "139La", "quadrupole_coupling_size_MHz": 30.2, "highest_NQR_line_MHz": 6.46}, "Zn": {"Vzz_1e21_V_per_m2": -1.39, "asymmetry": 0.0, "isotope": "67Zn", "quadrupole_coupling_size_MHz": 4.1, "highest_NQR_line_MHz": 1.23}}}, "ground_state": {"method": "r²SCAN", "program": "dft", "energy_above_hull_meV_per_atom": 0, "magnetic_order": "ferromagnetic"}, "notes_on_the_results": {"notes": ["At Zn, a coarser mesh of k-points may change the gradient by up to a quarter, or by 0.04 × 10²¹ V/m² where it is small."]}, "run_times": {"this_property": ["r²SCAN single point with electric field gradients (5 atoms, 2,700 k-points, spin-polarised): 3.6 min on 4 vCPUs (Intel Xeon).", "r²SCAN single point with electric field gradients on a coarser k-mesh as a check (5 atoms, 1,152 k-points, spin-polarised): 2.2 min on 4 vCPUs (Intel Xeon).", "Together these used 23 vCPU-minutes."]}}